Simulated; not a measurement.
{"material": "amorphous Si₅₀Ca₂₇B₁₄Y₉ oxynitride with 39% N", "nominal_atomic_percent": {"B": 5.95, "Ca": 11.48, "N": 22.41, "O": 35.06, "Si": 21.26, "Y": 3.83}, "how_its_cells_were_made": "The learned potential PET-MAD-S 1.6 cooled 6 melts of about 99 atoms (starting temperature 3700 to 4500 K) at 100 to 120 K/ps, with its pressure corrected to DFT's, to 45% of their starting temperature, and then to 300 K in a few ps. VASP, in r²SCAN+rVV10 without spin, then relaxed each glass's atoms and volume at 0 K. Springs kept the hot anions from pairing. So fast a quench leaves more disorder than a real glass has, and the composition may really crystallise or unmix.", "caution": "Some of these results are doubtful; see the notes after them.", "cell": "Number 1 of 6. One cell's values scatter about the glass's.", "atoms_in_the_cell": {"B": 6, "Ca": 11, "N": 22, "O": 35, "Si": 21, "Y": 4}, "structure": {"method": "A learned potential's quench, last relaxed in r²SCAN+rVV10 by our DFT code.", "cubic_cell_side_angstrom": 10.852, "positions_angstrom": {"B": [[1.29, 9.54, 0.7], [5.47, 1.77, 9.09], [5.01, 6.92, 10.4], [9.53, 10.41, 8.62], [7.39, 2.09, 10.43], [0.44, 4.84, 5.22]], "Ca": [[8.52, 8.31, 10.81], [9.82, 2.09, 5.1], [3.72, 3.16, 10.46], [5.91, 9.47, 9.66], [2.15, 8.52, 8.73], [6.88, 5.82, 6.28], [4.33, 0.12, 6.87], [6.8, 4.98, 0.04], [6.35, 2.91, 3.39], [2.95, 6.23, 4.73], [0.88, 3.66, 2.41]], "N": [[6.0, 2.16, 7.77], [8.77, 4.22, 1.19], [1.15, 10.76, 5.71], [8.62, 9.47, 8.76], [1.47, 2.35, 4.31], [2.38, 10.81, 8.16], [10.31, 1.8, 1.39], [4.01, 7.9, 10.74], [3.39, 0.75, 3.99], [1.71, 8.34, 1.39], [5.95, 0.68, 2.74], [2.48, 10.13, 0.04], [9.38, 6.37, 7.57], [8.74, 10.54, 2.54], [10.74, 4.35, 8.31], [10.54, 0.39, 8.32], [4.51, 5.59, 9.98], [4.5, 0.84, 9.42], [5.03, 7.23, 5.38], [9.98, 4.4, 5.53], [2.71, 4.18, 8.55], [8.33, 2.08, 9.43]], "O": [[8.53, 2.56, 3.34], [0.21, 5.93, 1.54], [1.55, 4.71, 6.14], [3.93, 2.51, 6.01], [8.44, 1.54, 6.64], [6.26, 3.7, 5.44], [6.37, 7.19, 10.43], [4.12, 9.5, 2.34], [5.16, 8.92, 7.7], [1.11, 2.28, 7.24], [9.42, 6.04, 10.24], [5.28, 9.87, 4.79], [0.83, 5.45, 4.05], [10.84, 10.05, 0.71], [0.9, 6.78, 9.43], [6.05, 2.5, 10.23], [0.63, 8.45, 6.98], [9.59, 8.67, 4.44], [7.04, 10.06, 0.56], [0.41, 4.13, 0.02], [0.63, 10.83, 3.08], [7.31, 8.16, 5.96], [2.81, 4.07, 1.36], [1.99, 1.79, 10.19], [5.46, 4.29, 1.78], [3.53, 6.76, 7.64], [8.07, 4.02, 7.54], [3.09, 8.93, 6.4], [5.05, 4.72, 7.36], [9.13, 7.89, 2.06], [6.99, 8.52, 3.46], [3.86, 3.73, 3.76], [3.52, 6.13, 2.55], [7.64, 1.77, 0.99], [1.68, 8.2, 4.48]], "Si": [[1.62, 0.65, 4.2], [3.9, 5.32, 8.42], [7.22, 0.2, 1.78], [4.34, 7.92, 6.75], [1.55, 9.06, 5.82], [6.15, 8.44, 4.87], [10.06, 5.07, 0.58], [2.82, 0.49, 9.69], [3.99, 4.62, 2.33], [10.44, 6.02, 8.88], [1.41, 3.87, 7.58], [8.92, 2.68, 1.8], [3.16, 2.43, 4.52], [5.3, 3.26, 6.62], [7.79, 2.37, 7.81], [1.07, 0.61, 7.37], [9.52, 4.71, 7.09], [4.71, 10.63, 3.38], [8.57, 8.91, 3.19], [3.32, 8.93, 1.03], [10.31, 0.21, 1.94]], "Y": [[10.7, 2.24, 9.89], [9.27, 8.48, 6.76], [2.22, 6.17, 0.38], [0.24, 7.47, 3.06]]}}, "density": {"method": "The volume that VASP's r²SCAN+rVV10 gave after the learned potential's quench.", "known_error": "It was 4% from the measured density (root mean square) in 45 oxide glasses and dense films.", "g_per_cm3": 3.01}, "thermal_conductivity": {"method": "Calculated by the harmonic theory of Allen and Feldman, in r²SCAN+rVV10 without spin, by our plane-wave PAW DFT code. That relaxed the cell's atoms again at its volume, to 0.003 eV/Å, and found its force constants by perturbation theory, at 500 eV and Γ. They were interpolated to 4×4×4 wavevectors, with the long-ranged forces of the Born charges. A mode's diffusivity sums its couplings to the others by the heat flux, and we gave that sum's delta function a Gaussian's standard deviation of 1.4 meV, which is four spacings of the lower half of the modes. The modes have Bose–Einstein statistics, and the structure is frozen at every temperature. Anharmonicity, the long free paths of sound waves, any electrons' heat and a film's interfaces are left out.", "known_error": "It usually reads low, and it failed its check on films. For about 55 bulk oxide glasses at room temperature, it gave a median 0.8 of the measured value, and 0.65 to 1.1 for eight in ten. About a quarter of those were measured as diffusivities, which we multiplied by our own heat capacities. For 19 oxide and nitride films the median was 0.8 too, but that range was 0.5 to 1.6, and it predicted the changes between one laboratory's films no better than assuming none. In–Zn and In–Ga–Zn oxides read 0.45 to 0.75, and no oxide of Hf or Zr could be checked. Other temperatures are nearly unchecked, and the cold values can be much lower still, as Si₃N₄'s was at 100 K.", "at_300_k_w_per_m_k": 0.85, "along_x_y_and_z_at_300_k_w_per_m_k": [0.901, 0.802, 0.846], "by_temperature_w_per_m_k": {"100 K": 0.422, "150 K": 0.593, "200 K": 0.709, "250 K": 0.79, "300 K": 0.85, "400 K": 0.929, "500 K": 0.977, "600 K": 1.01}}, "dielectric_response": {"method": "Perturbation theory in r²SCAN+rVV10 by our DFT code, on a shifted 2×2×2 mesh, with the ions' part from the harmonic modes at Γ. One soft mode can dominate that part in a cell.", "known_error": "These weren't themselves checked against measurements. In 356 oxide cells both constants were a median 2% above those of a method in VASP, whose static constant erred by about 25% against measured oxides. That one was 1.6 to 1.8 times too high for five of nine films with much La or Zr, and only 0.4 to 0.6 of the four highest measured constants, those of Nb₂O₅, SrTa₂O₆, LaLuO₃ and a bismuth borate.", "electronic_dielectric_constant": 3.22, "static_dielectric_constant": 9.9, "mean_born_charges_e": {"B": 1.94, "Ca": 2.41, "N": -2.24, "O": -1.98, "Si": 3.13, "Y": 3.63}}, "notes_on_the_results": {"caution": ["In this cell, as last relaxed in r²SCAN+rVV10 by our DFT code, boron has only two neighbours within 2 Å at 1 of 6 sites. The learned potential's fast quench often leaves such atoms, which a real glass needn't have. In r²SCAN+rVV10, cells with them typically have a harmonic mode at 1,800 to 2,100 cm⁻¹, which cells without them lack."]}, "run_times": ["r²SCAN+rVV10 relaxation, perturbation theory with a field and Allen–Feldman sums in our DFT code (99 atoms): 507 s on 16 vCPUs (AMD EPYC)."]}